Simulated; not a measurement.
{"formula": "LiAlB14", "space_group": "Imma", "property": "refractive index and optical absorption", "method": {"name": "r²SCAN by independent particles, moved to HSE06's gap, without excitons, local fields, phonons or spin–orbit coupling", "program": "dft", "known_error": "In our tests on 54 crystals with direct gaps over 1.2 eV, it missed the refractive index measured below the gap by 3% on average, while Abbe numbers were about a quarter too high, and absorption near the edge was often only half the measured."}, "notes": ["The onsets share the error of HSE06's gap. In our tests on 150 semiconductors to which it gave 1 to 4 eV, HSE06 missed the measured gap by 0.3 eV on average, and was up to about 1 eV too narrow in ionic ones.", "Coordinates of k are in the reciprocal axes of the conventional cell.", "The remaining notes are on the crystal's structure and ground state.", "The gap in r²SCAN is typically 20 to 30% too narrow, by our tests."], "structure": {"cell": {"a": 5.84, "b": 10.319, "c": 8.12}, "sites": [["Li", "4e", 0, 0.25, 0.6493], ["Al", "4c", 0.25, 0.25, 0.25], ["B", "8h", 0, 0.0856, 0.1696], ["B", "8h", 0, 0.1498, 0.3802], ["B", "8h", 0, 0.1665, 0.9678], ["B", "16j", 0.1589, 0.0622, 0.8357], ["B", "16j", 0.2489, 0.0799, 0.0435]], "relaxed_in": "r²SCAN", "starting_structure": "a calculated one from the Materials Project"}, "values": {"refractive_index_at_long_wavelengths": 2.84, "electronic_permittivity": 8.06, "refractive_index_at_589_nm": 2.99, "refractive_index_at_589_nm_by_polarisation": {"along a": 3.02, "along b": 2.98, "along c": 2.96}, "birefringence_at_long_wavelengths": 0.028, "birefringence_at_589_nm": 0.054, "abbe_number": null, "onset_of_direct_absorption_at_1_per_μm_eV": 2.97, "onset_above_band_gap_eV": 1.06, "onset_of_direct_absorption_at_10_per_μm_eV": 3.8, "direct_absorption_at_589_nm_per_μm": 0, "efficiency_of_an_ideal_solar_cell_0.5_μm_thick_by_direct_absorption_percent": 3.7}, "ground_state": {"method": "r²SCAN", "program": "dft", "energy_above_hull_meV_per_atom": 0, "magnetic_order": "none"}, "notes_on_the_results": {"notes": ["Every transition is moved up by 0.52 eV, which makes the least direct gap 2.54 eV, as in HSE06. The band gap in HSE06 is 1.91 eV, and without phonons nothing is absorbed between the two.", "The transition across r²SCAN's least direct gap, at a point near k = (0.25, 0, 0), is weak: its Kane energy 2|p|²/m is 0.05 eV, as a mean over polarisations (0.00 along a, 0.00 along b and 0.14 along c). The first transition at that point whose mean Kane energy is 1 eV or more lies 1.96 eV higher.", "Direct absorption that is under 1 per μm, but can still matter in a thick piece, begins at the least direct gap of 2.54 eV.", "Some polarisation reaches 1 per μm at 2.89 eV, and at 3.21 eV all of them do, a spread of 0.32 eV. By axis, it is first reached at 2.89 eV along a, 3.03 eV along b and 3.21 eV along c.", "Up to 10 eV, the mean ε₂, smoothed, has a peak of 16 at 7.2 eV.", "The mean index rises by 0.1289 from 656 to 486 nm, for an Abbe number of 15.4, which doesn't count, since the crystal absorbs at or near those wavelengths.", "Sunlight (AM1.5G) offers 16.6 mA/cm² above the band gap of 1.91 eV, of which a film 500 nm thick on a mirror, with no reflection at its front, absorbs 2.6 by direct transitions. With only the radiative loss of a perfect absorber with that gap, a film's efficiency would be 3.7%. With so indirect a gap a real film also absorbs with a phonon's help, as silicon does, and could be far more efficient."]}, "run_times": {"this_property": ["HSE06 single point with band energies (32 atoms, 75 k-points, bands at 3 k-points): 25 s on 16 vCPUs (AMD EPYC).", "r²SCAN single point with independent-particle optics, 2 runs (32 atoms, 72 k-points): 14 s (1 k-point for the optics, 40 empty bands) and 4.5 min (68 empty bands) on 4 vCPUs (AMD EPYC).", "Together these used 26 vCPU-minutes."]}}